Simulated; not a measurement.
{"formula": "BaSI", "space_group": "C2/m", "property": "relaxed structure and formation energy", "method": {"name": "r²SCAN+rVV10", "program": "dft"}, "notes": ["The values with spin–orbit coupling rest on a further run, with no atom moved. All the others leave it out.", "The hull is built from a list of measured and predicted phases of these elements, in the same method. Most of those were relaxed by a learned potential and then loosely by DFT, which in a few left the potential's cell as it was.", "The formation energy is relative to bcc Ba, orthorhombic S₈ and solid I₂.", "Our list of phases has no other structure of this formula, so none was compared.", "The gap in r²SCAN+rVV10 is typically 20 to 30% too narrow, by our tests."], "caution": "Some of these results are doubtful; see the notes after them.", "values": {"formation_energy_eV_per_atom": -1.868, "energy_above_hull_meV_per_atom": 47, "cohesive_energy_eV_per_atom": 4.12, "band_gap_eV": 1.46, "gap_is_direct": false, "least_direct_gap_eV": 1.83, "density_g_per_cm3": 4.59, "volume_Å3_per_atom": 35.74, "magnetic_order": "none", "formation_energy_with_spin_orbit_eV_per_atom": -1.859, "band_gap_with_spin_orbit_eV": 1.46, "least_direct_gap_with_spin_orbit_eV": 1.83, "dimensions_of_bonding": 3, "is_polar": false, "nearest_neighbours_Å": {"S–S": 2.1, "Ba–S": 3.12, "Ba–I": 3.45}, "neighbours": {"Ba": "4 S (2 at 3.12 and 2 at 3.32 Å) and 4 I (2 at 3.45, 1 at 3.58 and 1 at 3.66 Å)", "S": "1 S at 2.10 Å and 4 Ba (2 at 3.12 and 2 at 3.32 Å)", "I": "4 Ba (2 at 3.45, 1 at 3.58 and 1 at 3.66 Å)"}, "lowest_mixture_of_other_formulas": [{"formula": "Ba3S4I2", "space_group": "C2/c", "share_of_atoms": 0.75, "formation_energy_eV_per_atom": -1.854, "structure_is_from": "OQMD"}, {"formula": "BaI2", "space_group": "Pnma", "share_of_atoms": 0.25, "formation_energy_eV_per_atom": -2.096, "structure_is_from": "the Materials Project"}], "energy_above_that_mixture_meV_per_atom": 47}, "structure": {"cell": {"a": 7.67, "b": 6.333, "c": 8.838, "beta": 92.47}, "sites": [["Ba", "4i", 0.2032, 0, 0.7785], ["S", "4g", 0, 0.3338, 0], ["I", "4i", 0.2392, 0, 0.3674]], "relaxed_in": "r²SCAN+rVV10", "before_relaxation": {"source": "a calculated one from the Alexandria database", "space_group": "C2/m", "cell": {"a": 8.358, "b": 5.513, "c": 11.537, "beta": 94.56}, "sites": [["Ba", "4i", 0.2121, 0, 0.8223], ["S", "4g", 0, 0.3082, 0], ["I", "4i", 0.1704, 0, 0.3334]]}}, "notes_on_the_results": {"notes": ["DFT reaches this structure both by itself and after a learned potential has taken the relaxation's first steps. No distortion of lower symmetry was looked for, except any that an order of spins or orbitals brings, so the crystal may be unstable against one.", "The crystal's relaxation moved far from the starting structure.", "Through its 4 S and 4 I, Ba shares edges with 11 Ba, and corners with 2 Ba.", "The crystal's strongest bonds, judged by their lengths, formed layers before its relaxation, and now form a three-dimensional network. A bond that joins them, Ba–I, has shortened from 5.62 to 3.66 Å.", "No moments survive from a start with parallel spins.", "The band gap is indirect, from the zone-boundary point k = (1, 0, 0) to a point near k = (0, 0.5, 0). The least direct gap lies at a point near k = (0, 0.57, 0). Here k is in the reciprocal axes of the conventional cell."], "on_the_method": {"known_error": "On compounds with a large volume per atom in our tests, it missed measured formation enthalpies by 0.06 eV per atom and volumes by 1.7% on average. Its competing phases and elements may have used any of our builds. Put on one zero, their energies agreed within 0.13 meV per atom in nine of ten, but about one magnetic run in fifty ended in another state."}}, "run_times": {"relaxation_and_ground_state": ["The learned potential PET-MAD, first guess at the structure, which DFT may not use (6 atoms): 18 s on 4 vCPUs (AMD EPYC).", "r²SCAN+rVV10 single point, 3 runs (6 atoms): from 10 s (30 k-points) to 32 s (48 k-points, spin-polarised) on 4 vCPUs, summing to 54 s.", "r²SCAN+rVV10 relaxation, 4 runs (6 atoms): from 7 s (30 k-points, 2 steps) to 12 s (192 k-points, 2 steps) on 4 vCPUs, summing to 43 s.", "r²SCAN+rVV10 single point with band energies, 2 runs (6 atoms, 48 k-points): 8 s (bands at 37 k-points) and 24 s (bands at 107 k-points) on 4 vCPUs.", "r²SCAN+rVV10+SOC single point with band energies (6 atoms, 30 k-points, bands at 14 k-points): 26 s on 4 vCPUs (Intel Xeon Platinum 8175M).", "Together these used 12 vCPU-minutes."]}}